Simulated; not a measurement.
{"formula": "Cs2Au2Tl", "space_group": "C2/c", "property": "relaxed structure and formation energy", "method": {"name": "r²SCAN", "program": "our DFT code", "known_error": "On alloys and other crystals with few anions or none in our tests, it missed measured formation enthalpies by 0.05 eV per atom and volumes by 1.5% on average. Its competing phases and elements may have used any of our builds. Put on one zero, their energies agreed within 0.13 meV per atom in nine of ten, but about one magnetic run in fifty ended in another state."}, "notes": ["A learned potential took the relaxation's first steps, and DFT finished it. No distortion of lower symmetry was looked for, except any that an order of spins or orbitals brings, so the crystal may be unstable against one.", "The values with spin–orbit coupling rest on a further run, with no atom moved. All the others leave it out. In our tests on six compounds, our DFT code and VASP differed by 0.01 eV per atom on average in the coupling's effect on the formation energy.", "The hull is built from a list of measured and predicted phases of these elements, in the same method. Most of those were relaxed by a learned potential and then loosely by DFT, which in a few left the potential's cell as it was.", "In our tests the cohesive energies of 22 transition metals missed by 0.4 eV per atom on average, and a compound carries its elements' errors in proportion.", "Without spin–orbit coupling, which lowers free atoms of Tl, Pb, Bi and Po, the cohesive energy is too high.", "The states at the Fermi level are averaged over about 0.1 eV.", "The formation energy is relative to bcc Cs, fcc Au and hcp Tl.", "Our list of phases has no other structure of this formula, so none was compared."], "values": {"formation_energy_eV_per_atom": -0.276, "energy_above_hull_meV_per_atom": 46, "cohesive_energy_eV_per_atom": 2.33, "band_gap_eV": 0.0, "states_at_fermi_level_per_eV_per_atom": 0.35, "unenhanced_sommerfeld_coefficient_mJ_per_K2_per_mol_of_atoms": 0.82, "density_g_per_cm3": 7.87, "volume_Å3_per_atom": 36.46, "magnetic_order": "none", "formation_energy_with_spin_orbit_eV_per_atom": -0.252, "band_gap_with_spin_orbit_eV": 0.0, "states_at_fermi_level_with_spin_orbit_per_eV_per_atom": 0.3, "dimensions_of_bonding": 3, "is_polar": false, "nearest_neighbours_Å": {"Au–Au": 2.9, "Au–Tl": 2.96, "Cs–Au": 3.58}, "neighbours": {"Cs": "6 Au at 3.58 to 3.81 Å, 4 Tl at 3.86 to 4.44 Å and 5 Cs at 4.10 to 4.59 Å", "Au": "1 Au at 2.90 Å, 2 Tl at 2.96 and 3.20 Å and 6 Cs at 3.58 to 3.81 Å", "Tl": "4 Au (2 at 2.96 and 2 at 3.20 Å) and 8 Cs at 3.86 to 4.44 Å"}, "lowest_mixture_of_other_formulas": [{"formula": "Cs2Au3Tl", "space_group": "Pmma", "share_of_atoms": 0.505, "formation_energy_eV_per_atom": -0.337, "structure_is_by_analogy": true}, {"formula": "CsAu", "space_group": "Cmcm", "share_of_atoms": 0.295, "formation_energy_eV_per_atom": -0.366, "structure_is_from": "Alexandria"}, {"formula": "Cs8Tl11", "space_group": "R-3c", "share_of_atoms": 0.2, "formation_energy_eV_per_atom": -0.219, "structure_is_by_analogy": true}], "energy_above_that_mixture_meV_per_atom": 46}, "structure": {"cell": {"a": 11.969, "b": 7.114, "c": 8.835, "beta": 104.24}, "sites": [["Cs", "8f", 0.143, 0.1362, 0.1287], ["Au", "8f", 0.1456, 0.3564, 0.4933], ["Tl", "4e", 0, 0.5967, 0.25]], "relaxed_in": "r²SCAN", "before_relaxation": {"source": "a calculated one from the Alexandria database", "space_group": "C2/c", "cell": {"a": 12.181, "b": 7.163, "c": 9.01, "beta": 104.31}, "sites": [["Cs", "8f", 0.1444, 0.1365, 0.1322], ["Au", "8f", 0.1453, 0.3558, 0.4943], ["Tl", "4e", 0, 0.5973, 0.25]]}}, "notes_on_the_results": {"notes": ["The CsAu in the mixture lies 6 meV per atom below a measured form, which is in space group Pm-3m (COD 1517937).", "The relaxed crystal is itself among the listed phases, one from Alexandria.", "No lower state came from starting with parallel spins."]}, "run_times": {"relaxation_and_ground_state": ["The learned potential PET-MAD, first guess at the structure, which DFT may not use (10 atoms): 14 s on 4 vCPUs (AMD EPYC).", "Our DFT code, r²SCAN single point, 2 runs (10 atoms): 17 s (100 k-points, light settings) and 32 s (30 k-points, spin-polarised) on 4 vCPUs (Intel Xeon).", "Our DFT code, r²SCAN single point, 2 runs (10 atoms, 100 k-points, spin-polarised, light settings): 8 to 12 s each on 16 vCPUs (Intel Xeon).", "Our DFT code, r²SCAN relaxation, 2 runs (10 atoms): 7 s (108 k-points, 5 steps) and 19 s (245 k-points, 2 steps) on 16 vCPUs.", "Our DFT code, r²SCAN single point with band energies (10 atoms, 144 k-points, bands at 196 k-points): 35 s on 16 vCPUs (Intel Xeon).", "Our DFT code, r²SCAN single point with density of states (10 atoms, 75 k-points, 600-point k-mesh for the density of states): 20 s on 16 vCPUs (Intel Xeon).", "Our DFT code, r²SCAN+SOC single point with density of states (10 atoms, 75 k-points, 600-point k-mesh for the density of states): 65 s on 16 vCPUs (Intel Xeon).", "Together these used 48 vCPU-minutes."]}}